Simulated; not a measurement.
{"property": "core-level binding energies and their shifts (XPS)", "surface": "bare NiAl(110)", "species": "NMe3 (trimethylamine), adsorbed whole. Its N is bonded to 1 Al of the surface.", "structure_from": "r²SCAN+rVV10 in our DFT code relaxed it, after a search with a learned potential. It's the lowest structure found in which the adsorbate stays whole, and its reactions, which may lead lower, weren't searched for. In that functional it lies at -1.11 eV from the clean slab and the free adsorbate.", "series": ["Core levels after adsorption of ammonia and the methylamines on bare NiAl(110), changing the number of methyl groups", "Core levels after adsorption of NMe3 on bare silicides and aluminides, changing the compound"], "slab": "The slab was cut from the bulk crystal, with 4 atomic layers. The lowest 2 are held at the bulk's places. Here its cell has 32 Ni, 32 Al, 3 C, N and 9 H in all, on 0.92 nm², which makes 1.08 of the added species per nm².", "definition": "A binding energy is the energy that takes one electron out of that atom's core shell, with the other electrons relaxed and the nuclei held, as in the main line of an X-ray photoelectron spectrum (XPS). It counts from the Fermi level. For a shift from a gas, the clean face's work function is added. A shift is this line less the other, so that a positive one is a higher binding energy. Its initial-state part is the change in the depth of the shell's Kohn–Sham level without a hole, and its final-state part is the rest, which is negative where the hole is better screened. Satellites, multiplets and vibrations are left out.", "method": "Plane-wave PAW DFT in VASP 6.6.1, in r²SCAN, RPBE and PBEsol, all on that one structure, with a cutoff of 450 eV, real-space projectors, Gaussian smearing of 0.15 eV, a Γ-centred 3×3 mesh, and the Coulomb kernel cut off across the vacuum. The PAW files are Ni, Al_GW, C, N_GW and H. Each energy is the difference of two self-consistent total energies, with and without the hole (ΔSCF). The hole is spherical and has no spin, and the rest of the core is frozen. The runs have no spin. The electron goes to the Fermi level. Our own classical correction, for a charge and its mirror image with the calculated dipole, takes out the repulsion of the hole's periodic images. Charges are Bader's, from critic2, and count the hole's own. They're only a rough guide to a shift, since a hole makes its atom's basin swell, and the border between two atoms of one element moves easily. So a species' gain of Bader electrons overstates what the hole draws from the slab, most of all where its atom is bonded to the surface. A bond here is a distance within about 0.4 Å of the sum of two covalent radii.", "scale": "The calculation gives only differences, so each functional is made to match one measured line of each element, which no shift depends on: N 1s at 405.52 eV in NH3 gas (as given by Jana and Herbert, 2023); C 1s at 290.84 eV in CH4 gas (as given by Wang and Chong, 2025); Al 2p3/2 at 72.7 eV from the Fermi level in aluminium (as given by Preobrajenski et al., 2021); Ni 2p3/2 at 852.8 eV from the Fermi level in NiAl (as given by Hsu et al., 1988).", "known_errors": "Our lab check was on faces of metals, clean and with atoms or small molecules. r²SCAN missed 19 measured shifts of the substrate's own top atoms by 0.07 eV on average, or 20% of their mean size (RPBE by 0.06 eV and PBEsol by 0.06 eV), and by 0.1 at most, and had the right sign in 15 of the 15 of 0.2 eV or more. It missed 34 binding energies by 0.20 eV on average, or 0.05% (RPBE by 0.26 eV and PBEsol by 0.27 eV), and by 0.7 at most. In a change of those from one species or surface to another it missed by 0.29 eV, or 23% of the changes' mean size. That met our own marks. It had no case like this one, with such a species on this sort of substrate, so these values' errors may be larger. The scale of Al is set in a metallic crystal, and carries over to other materials less well. On such scales r²SCAN's binding energies of gases were off from measurements by -0.1 to +0.1 eV for Sn, -1.2 to -0.3 eV for Ti, -1.1 to -0.3 eV for Cr, +0.3 to +0.4 eV for Fe and +0.2 to +0.9 eV for Co (at most 0.3%), and no other element was tested. A distance between such a line and another element's has that error too, and shifts between like compounds should be surer. On the molecules by which we chose the PAW files, r²SCAN's shifts differed on average from those of all-electron PySCF, whose whole core relaxes, by 0.04 eV for N (1%; 8 molecules; 0.02 eV in the final-state part alone), 0.05 eV for C (1%; 10 molecules; 0.03 eV in the final-state part alone), 0.15 eV for Al (6%; 6 molecules; 0.09 eV in the final-state part alone) and 0.08 eV for Ni (8%; 3 molecules; 0.23 eV in the final-state part alone). In tests on Al, Cu or Ru, a line moved by 0.02 eV on average and 0.07 at most with the holes twice as far apart, at the same coverage (6 holes, in PBEsol); by 0.01 eV on average and 0.02 at most with a finer k-mesh (6 holes, in PBEsol); by 0.04 eV on average and 0.14 at most with a cutoff of 600 eV and exact projectors (6 holes, in r²SCAN). At the top of a tall species the holes' distance moved one by 0.11 eV. No thicker slab of a metal was tested. No shift of a surface species from a free molecule was checked against measurements, and such a one also has the error of the face's vacuum level. The lines are for this coverage, and include the field of the species in the other cells. In three PBEsol tests outside metals, a quarter of the coverage moved a line by 0.14 to 0.37 eV, or 14 to 27% of the species' change to the vacuum level. A line also depends on its structure: bonds 0.02 Å shorter moved one molecule's Hf 4f by 0.22 eV.", "substrate": {"about": "Its own lines are of a hole in a supercell of 128 atoms of the bulk crystal, at the slab's calculated lattice. The scales' crystals have lattices of their own, so even a pure metal's line can differ a little from the one that sets its scale.", "binding_energy_eV": {"Ni 2p3/2": {"r²SCAN": 852.87, "RPBE": 852.87, "PBEsol": 852.87}, "Al 2p3/2": {"r²SCAN": 72.42, "RPBE": 72.48, "PBEsol": 72.46}}, "clean_face's_work_function_eV": {"r²SCAN": 4.83, "RPBE": 4.62, "PBEsol": 4.81}, "work_function_with_the_species_in_r²SCAN_eV": 3.53}, "lines": [{"line": "N 1s", "atom": "N1", "which_is": "N in NMe3, bonded to 3 C, and to Al of the surface", "atoms_like_it_with_itself": 1, "bond_lengths_ang": {"C": [1.48, 1.48, 1.48], "surface Al": [2.2]}, "height_over_the_clean_face's_outermost_heavy_atom_ang": 2.5, "doubt": "With a hole in every cell the work function is under 2 eV, so the species probably draws too many electrons. In one such test, putting the holes twice as far apart cut those by 30%, and the line by 0.11 eV.", "binding_energy_eV": {"r²SCAN": 400.45, "RPBE": 400.48, "PBEsol": 400.56}, "shifts": [{"from": "free NMe3's N bonded to 3 C", "eV": {"r²SCAN": 0.53, "RPBE": 0.36, "PBEsol": 0.46}, "initial-state_part_in_r²SCAN_eV": 2.95, "final-state_part_in_r²SCAN_eV": -2.42}], "in_r²SCAN": {"bader_charge_without_and_with_the_hole_e": [-1.27, -1.2], "species'_gain_of_bader_electrons_with_the_hole": 0.28, "correction_for_the_hole's_images_already_included_eV": -0.1}}, {"line": "C 1s", "atom": "C2", "which_is": "C in NMe3, bonded to 3 H and N", "atoms_like_it_with_itself": 3, "bond_lengths_ang": {"H": [1.09, 1.09, 1.1], "N": [1.48]}, "height_over_the_clean_face's_outermost_heavy_atom_ang": 3.0, "doubt": "With a hole in every cell the work function is under 2 eV, so the species probably draws too many electrons. In one such test, putting the holes twice as far apart cut those by 30%, and the line by 0.11 eV.", "binding_energy_eV": {"r²SCAN": 286.01, "RPBE": 286.0, "PBEsol": 285.94}, "shifts": [{"from": "free NMe3's C bonded to 3 H and N", "eV": {"r²SCAN": -0.44, "RPBE": -0.6, "PBEsol": -0.53}, "initial-state_part_in_r²SCAN_eV": 1.7, "final-state_part_in_r²SCAN_eV": -2.14}], "in_r²SCAN": {"bader_charge_without_and_with_the_hole_e": [0.27, -0.83], "species'_gain_of_bader_electrons_with_the_hole": 0.32, "range_of_the_like_atoms'_initial-state_shifts_from_this_one_eV": [-0.07, 0.0], "correction_for_the_hole's_images_already_included_eV": -0.11}}, {"line": "Al 2p3/2", "atom": "Al3", "which_is": "surface Al bonded to 6 Ni and 2 Al, and to N of the species", "atoms_like_it_with_itself": 1, "bond_lengths_ang": {"Ni": [2.52, 2.52, 2.52, 2.52, 2.8, 2.8], "Al": [2.89, 2.89], "species N": [2.2]}, "height_over_the_clean_face's_outermost_heavy_atom_ang": 0.3, "binding_energy_eV": {"r²SCAN": 72.71, "RPBE": 72.77, "PBEsol": 72.76}, "shifts": [{"from": "the substrate's own line", "eV": {"r²SCAN": 0.29, "RPBE": 0.3, "PBEsol": 0.3}, "initial-state_part_in_r²SCAN_eV": 0.46, "final-state_part_in_r²SCAN_eV": -0.17}], "in_r²SCAN": {"bader_charge_without_and_with_the_hole_e": [1.68, 0.27], "correction_for_the_hole's_images_already_included_eV": 0.0}}], "agreement_of_the_functionals": {"shifts_whose_sign_they_agree_on": 3, "shifts_whose_sign_they_disagree_on": 0, "their_mean_span": "0.12 eV, or 28% of the shifts' mean size"}, "clean_face's_top_atoms'_binding_energies_in_r²SCAN_eV": ["Al bonded to 6 Ni and 4 Al, 0.0 Å deep: 72.25", "Al bonded to 8 Ni and 6 Al, 2.1 Å deep: 72.27"], "structure": {"about": "In Å, with z along the outward normal. The atoms with lines are numbered, and the rest of the species and the slab's nearest atoms follow.", "cell_ang": [[11.43, 0.0, 0.0], [-5.715, 8.082, 0.0], [0.0, 0.0, 21.0]], "atoms": ["N1 0.00 0.00 0.00", "C2 -1.22 -0.65 0.51", "Al3 0.00 0.01 -2.20", "C 0.06 1.38 0.52", "C 1.16 -0.75 0.51", "H 0.96 1.87 0.16", "H -0.80 1.94 0.16", "H 0.06 1.36 1.62", "H 1.16 -1.76 0.09", "H 1.12 -0.80 1.60", "H 2.08 -0.25 0.21", "H -2.10 -0.07 0.21", "H -1.19 -0.69 1.61", "H -1.31 -1.65 0.10", "Ni -1.41 -2.01 -2.73", "Ni 1.41 -2.01 -2.73", "Ni -1.42 2.02 -2.72", "Ni 1.42 2.02 -2.72", "Ni -1.40 0.01 -4.62", "Ni 1.40 0.01 -4.62", "Al 2.86 0.01 -2.57", "Al -2.87 0.01 -2.57", "Al 0.00 2.03 -4.62", "Al 0.00 -2.02 -4.63", "Al 0.00 4.05 -2.54"]}, "run_times": ["the ground state of a slab in VASP, in PBEsol and then RPBE and then r²SCAN (77 atoms): 1,354 s on 16 vCPUs (Intel Xeon).", "a core hole of a slab in VASP, in PBEsol and then RPBE and then r²SCAN, 3 runs (77 atoms): 827 to 1,109 s each on 16 vCPUs (AMD EPYC)."]}